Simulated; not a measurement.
{"formula": "Ba2SrBN3", "space_group": "P4/mmm", "property": "Seebeck coefficient against doping and temperature", "of": {"carriers": "electrons"}, "method": {"name": "Boltzmann equation at a constant relaxation time, on HSE06's bands with spin–orbit coupling", "program": "The DFT code and BoltzTraP2 26.3.1", "known_error": "In our only tests with gaps over 1 eV in r²SCAN, on three oxides and TiCoSb, whose gaps reach 2.2 eV, it fell short of all 14 measured coefficients, typically by a third. Our tests had bands that were fitted to HSE06's levels at fewer k-points. Our checks add no k-points between the lines that a note describes, so a value can occasionally be off by several times what they show, above all where many bands cross near an edge, as in a supercell."}, "notes": ["Each mass is that of one parabolic band with as many electrons and the same conductivity or Seebeck coefficient.", "The values without an axis are for grains of all orientations side by side.", "While one sign of carrier conducts, the coefficient depends on how the relaxation time changes with energy, and not on its length. The second set of values has scattering in proportion to the density of states, which in doped crystals missed measurements by more, nearly always falling short, and sometimes had the wrong sign.", "Doping only moves the Fermi level in the static crystal's bands, which is crude at 10²¹ per cm³. Phonon drag and polarons are left out, and whether the crystal can be so doped or so heated isn't calculated.", "The remaining notes are on the crystal's structure and ground state.", "The gap in r²SCAN is typically 20 to 30% too narrow, by our tests."], "structure": {"cell": {"a": 4.027, "c": 8.561}, "sites": [["Ba", "2g", 0, 0, 0.2906], ["Sr", "1c", 0.5, 0.5, 0], ["B", "1d", 0.5, 0.5, 0.5], ["N", "1a", 0, 0, 0], ["N", "2h", 0.5, 0.5, 0.342]], "relaxed_in": "r²SCAN", "starting_structure": "a calculated one, made by putting other elements into a structure from the Materials Project or the Crystallography Open Database and relaxing it with the learned potential PET-OMat"}, "values": {"net_doping_per_cm3": [1e+18, 1e+19, 1e+20, 1e+21], "seebeck_coefficient_microvolt_per_K": {"300 K": [-410, -219, -71, -44], "600 K": [-501, -306, -132, -80], "900 K": [-565, -369, -190, -112]}, "seebeck_coefficient_with_scattering_by_density_of_states_microvolt_per_K": {"300 K": [-366, -178, -47, 16], "600 K": [-453, -258, -90, 23], "900 K": [-502, -306, -122, 7]}, "seebeck_coefficient_by_axis_microvolt_per_K": {"a": {"300 K": [-410, -219, -71, -31], "600 K": [-500, -305, -130, -60], "900 K": [-560, -363, -181, -89]}, "c": {"300 K": [-411, -220, -72, -84], "600 K": [-506, -311, -142, -135], "900 K": [-599, -404, -238, -170]}}, "conductivity_over_relaxation_time_1e18_per_ohm_m_s": {"300 K": [0.061, 0.61, 5.9, 44], "600 K": [0.06, 0.6, 5.8, 44], "900 K": [0.057, 0.57, 5.5, 44]}, "conductivity_over_relaxation_time_by_axis_1e18_per_ohm_m_s": {"a": {"300 K": [0.08, 0.8, 7.7, 50], "600 K": [0.078, 0.78, 7.6, 49], "900 K": [0.074, 0.74, 7.1, 47]}, "c": {"300 K": [0.023, 0.23, 2.3, 33], "600 K": [0.023, 0.23, 2.3, 35], "900 K": [0.024, 0.24, 2.5, 37]}}, "undoped_seebeck_coefficient_microvolt_per_K": {"900 K": -318}, "undoped_seebeck_coefficient_with_scattering_by_density_of_states_microvolt_per_K": {"900 K": -976}, "undoped_seebeck_coefficient_by_axis_microvolt_per_K": {"a": {"900 K": -692}, "c": {"900 K": 566}}, "undoped_conductivity_over_relaxation_time_1e18_per_ohm_m_s": {"900 K": 0.00015}, "undoped_conductivity_over_relaxation_time_by_axis_1e18_per_ohm_m_s": {"a": {"900 K": 0.00016}, "c": {"900 K": 0.00013}}, "undoped_carriers_of_each_sign_per_cm3": {"900 K": 1800000000000000.0}, "fermi_level_above_the_conduction_band_bottom_eV": {"300 K": [-0.06, 0.01, 0.14, 0.49], "600 K": [-0.17, -0.05, 0.13, 0.47], "900 K": [-0.31, -0.12, 0.09, 0.44]}, "conductivity_mass_in_electron_masses": {"300 K": [0.46, 0.46, 0.48, 0.64], "600 K": [0.47, 0.47, 0.49, 0.64], "900 K": [0.49, 0.49, 0.51, 0.65]}, "seebeck_mass_in_electron_masses": {"300 K": [0.52, 0.52, 0.53, 1.5], "600 K": [0.53, 0.53, 0.55, 1.4], "900 K": [0.58, 0.59, 0.63, 1.4]}, "highest_power_factor_over_relaxation_time_1e10_W_per_m_K2_s": {"300 K": 8.6, "600 K": 28, "900 K": 55}, "doping_at_that_power_factor_per_cm3": {"300 K": 1e+21, "600 K": 1e+21, "900 K": 1e+21}, "seebeck_coefficient_at_that_power_factor_microvolt_per_K": {"300 K": -44, "600 K": -80, "900 K": -112}, "with_a_coefficient_of_at_least_100_microvolt_per_K": {"highest_power_factor_over_relaxation_time_1e10_W_per_m_K2_s": {"300 K": 3.5, "600 K": 10}, "doping_at_that_power_factor_per_cm3": {"300 K": 3e+19, "600 K": 2e+20}, "seebeck_coefficient_at_that_power_factor_microvolt_per_K": {"300 K": -130, "600 K": -101}}, "gap_of_these_bands_eV": 1.8}, "ground_state": {"method": "r²SCAN", "program": "dft", "energy_above_hull_meV_per_atom": 11, "magnetic_order": "none"}, "notes_on_the_results": {"notes": ["HSE06's levels were calculated at every k-point. A rough fit to them, from r²SCAN's bands, served only to choose the first of those k-points.", "The bands have a gap of 1.80 eV, against a gap of 1.12 eV in r²SCAN with spin–orbit coupling.", "Within 0.3 eV of their bottom, the conduction bands have minima at Γ (one valley).", "The sums count the calculated bands' states within 1.2 eV of the band edges, with BoltzTraP2's limit on the Fermi function's argument (fd._FD_XMAX) set to 60. For the second set, our script finds the mean squared velocity at each energy in bins of 0.005 meV, on up to eight randomly shifted k-meshes.", "BoltzTraP2 interpolated the bands from 942 k-points that symmetry leaves distinct, and misses further points near the edges by about 1 meV. The crystal's lattice planes lie up to 8.6 Å apart, so each k-point near a band edge was put on a line of 12 across the zone, at right angles to those planes. As a check, the sums were repeated with lines of half as many, and with a Fourier series that is smoother from one line to the next, each time with other random shifts. That changes the given tables of Seebeck coefficients and conductivities by 2% or less, with a coefficient's size taken as at least 86 μV/K and at most 500.", "The undoped values hang on the gap, and the coefficient above all on the assumption that electrons and holes have the same relaxation time. At 900 K they hold only for a perfect crystal, since a real one's defects can outnumber so few carriers. At 300 and 600 K so few carriers cross the gap that they aren't given.", "The highest power factor is sought among the dopings of 10¹⁷ to 10²¹ per cm³ that give the coefficient the carriers' own sign, and leave the Fermi level within 0.5 eV of the gap. At 300, 600 and 900 K it is still rising at one of those limits. At 300 and 600 K its coefficient is under 100 μV/K in size, so the carriers' own conduction of heat would leave a poor thermoelectric."]}, "run_times": {"this_property": ["r²SCAN+SOC single point with band energies, 3 runs (7 atoms, 64 k-points): from 5 s (bands at 40 k-points) to 22 s (bands at 122 k-points) on 16 vCPUs, summing to 40 s.", "r²SCAN+SOC single point with band energies, 3 runs (7 atoms, 64 k-points): from 16 s (bands at 4 k-points) to 19 s (bands at 12 k-points) on 4 vCPUs (Intel Xeon), summing to 53 s.", "Gaussian-process model of a hybrid's correction to the bands, 4 runs: 1 to 2 s each on 4 vCPUs (AMD EPYC), summing to 6 s.", "HSE06+SOC single point with band energies, 3 runs (7 atoms, 75 k-points, light settings): from 58 s to 93 s (both of those: bands at 17 k-points) on 16 vCPUs (Intel Xeon), summing to 3.6 min.", "HSE06+SOC single point with band energies, 6 runs (7 atoms, 75 k-points, light settings): from 55 s (bands at 5 k-points) to 13 min (bands at 210 k-points) on 16 vCPUs (Intel Xeon), summing to 42 min.", "BoltzTraP2, band interpolation and Boltzmann transport, 3 runs (7 atoms, 7 bands): from 20 s to 27 s (both of those: 942 irreducible k-points) on 4 vCPUs (AMD EPYC), summing to 68 s.", "BoltzTraP2, band interpolation and search for valleys (7 atoms, 7 bands, 308 irreducible k-points): 4 s on 4 vCPUs (AMD EPYC).", "Together these used 12 vCPU-hours."]}}